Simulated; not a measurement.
{"material": "Ag on H-terminated diamond(001)", "family": "contacts to diamond", "design": {"semiconductor": "diamond", "face": "(001)", "contact": "Ag", "termination": "H"}, "name": "Ag on H-terminated diamond(001)", "semiconductor": "diamond", "semiconductor_face": "(001)", "contact": "Ag", "contact_structure": "fcc", "contact_space_group": "Fm-3m", "spin": "none, so any magnetic order is left out", "terminating_element": "H", "segregated_element": null, "method": "Periodic cells of alternating semiconductor and contact, each with two interfaces and its own orientation of the contact, which takes the strain. The learned potential PET-MAD chose each cell's endings and arrangement. Our DFT code then relaxed all but the semiconductor's middle in r²SCAN (PAW, 480 eV). The shape in which cell 2 was searched couldn't hold the diamond's dimers in straight rows, so after its relaxation it was doubled, its dimers were aligned, and the potential and then r²SCAN relaxed it again, on the same k-points. A barrier joins r²SCAN's Fermi level to the bulk's HSE06 band edges through the electrostatic potential in that middle, with spin–orbit coupling in the valence edge. It and the interface energy are means of the cell's two interfaces. The interface energy is against the bulk semiconductor and the strained contact, whose strain energy is the learned potential's, at the chemical potentials given, which are in the middle of any range that is left free, and against the pure element for any added atoms. That with no reservoir has each cell at the potentials that favour it least, of those that the two crystals allow. A relaxation has settled once its forces are under 0.12 eV/Å and the next step promises under 0.03 eV, or once they are under 0.35 eV/Å and two steps have gained under 0.03 eV.", "check_against_measurements": {"summary": "This method failed its comparison with measurements on such contacts. Against published hole barriers of 38 contacts on bare or terminated diamond, it was 0.62 eV off (root mean square), and 0.31 eV too high on average. The difference between two contacts or terminations was 0.66 eV off, which ties with the 0.67 eV of predicting none. Compounds and interface energies are unchecked. That comparison came before terminated faces were made to keep their order, and a rerun of most of those cases was no better. The calculated gap is 5.30 eV, against a measured 5.47 (as quoted by Baumann and Nemanich, Journal of Applied Physics 83, 2072, 1998). So these values are this method's, and aren't known to be a real contact's.", "properties": {}}, "notes": ["every interface is clean and at 0 K; the search lets the outer 3 to 4 Å of each crystal mix, which for a reactive metal can take up most or all of the contact, as that may be only 11 Å thick", "the search is short and can miss the lowest arrangement, and the barriers have no image lowering or band bending", "the k-mesh is shifted to leave out the zone's centre, so states at a band's very edge aren't sampled; a negative barrier means that the Fermi level lies in the band, and its size is rough", "VASP supplied the band edges' small steps from the k-mesh to the true extrema, and the spin–orbit shift", "each face has one terminating atom for each of its outer atoms, and the search favoured arrangements that keep that layer on it under the contact"], "caution": "Some of these results are doubtful; see the notes after them.", "electron_barrier_eV": 4.79, "hole_barrier_eV": 0.51, "hse06_band_gap_eV": 5.3, "interface_energy_J_per_m2": 1.04, "interface_energy_with_no_reservoir_J_per_m2": 1.04, "values_are": "means over the cells", "cells_without_a_result": 0, "barrier_standard_error_eV": 0.08, "barrier_standard_error_is": "from the 0.14 eV by which such a contact's cells usually scatter", "chemical_potentials_against_the_elements_eV": {"C": 0.0, "Ag": 0.0}, "cells": [{"contact_face": "(111)", "contact_strains_percent": [0.1, -0.9], "area_angstrom2": 50.7, "formula": "C160H16Ag42", "electron_barrier_eV": 4.9, "hole_barrier_eV": 0.4, "interface_energy_J_per_m2": 0.99, "k_mesh": [6, 4, 1], "largest_force_eV_per_angstrom": 0.2, "relaxation_settled": true, "thickest_mixed_layer_angstrom": 0.0, "contact_atoms": 42, "contact_atoms_over_3.6_angstrom_from_the_semiconductors": 42, "structure_from_the_learned_potential": {"lattice_angstrom": [[-5.035, 0.0, 0.0], [-2.518, -10.071, 0.0], [-1.656, 2.185, 36.719]], "species": ["Ag", "Ag", "Ag", "Ag", "Ag", "Ag", "Ag", "Ag", "Ag", "Ag", "Ag", "Ag", "Ag", "Ag", "H", "H", "H", "H", "H", "H", "H", "H", "C", "C", "C", "C", "C", "C", "C", "C", "C", "C", "C", "C", "C", "C", "C", "C", "C", "C", "C", "C", "C", "C", "C", "C", "C", "C", "C", "C", "C", "C", "C", "C", "C", "C", "C", "C", "C", "C", "C", "C", "C", "C", "C", "C", "C", "C", "C", "C", "C", "C", "C", "C", "C", "C", "C", "C", "C", "C", "C", "C", "C", "C", "C", "C", "C", "C", "C", "C", "C", "C", "C", "C", "C", "C", "C", "C", "C", "C", "C", "C", "C", "C", "C", "C", "C", "C", "C", "C", "C", "C", "C", "C", "C", "C", "C", "C", "C", "C", "C", "C", "C", "C", "C", "C", "C", "C", "C", "C", "C", "C", "C", "C", "C", "C", "C", "C", "C", "C", "C", "C", "C", "C", "C", "C", "C", "C", "C", "C", "C", "C", "C", "C", "C", "C", "C", "C", "C", "C", "C", "C", "C", "C", "C", "C", "C", "C", "C", "C", "C", "C", "C", "C", "C", "C", "C", "C", "C", "C", "C", "C", "H", "H", "H", "H", "H", "H", "H", "H", "Ag", "Ag", "Ag", "Ag", "Ag", "Ag", "Ag", "Ag", "Ag", "Ag", "Ag", "Ag", "Ag", "Ag", "Ag", "Ag", "Ag", "Ag", "Ag", "Ag", "Ag", "Ag", "Ag", "Ag", "Ag", "Ag", "Ag", "Ag"], "cartesian_positions_angstrom": [[-3.371, -8.757, -14.321], [-3.369, -0.124, -14.321], [-0.852, -1.563, -14.329], [-3.365, -2.999, -14.334], [-3.37, -5.88, -14.328], [-5.888, -7.319, -14.32], [-5.883, -4.444, -14.333], [-5.038, -8.757, -11.921], [-2.519, -4.436, -11.955], [-5.038, -0.127, -11.933], [-2.52, -7.314, -11.93], [-5.037, -3.005, -11.953], [-2.52, -1.561, -11.926], [-5.037, -5.882, -11.924], [-1.257, -2.533, -8.945], [-3.777, -10.058, -8.939], [-6.288, -7.578, -8.941], [-3.778, -2.538, -8.942], [-6.285, -5.026, -8.937], [-3.778, -7.573, -8.942], [-6.29, -10.053, -8.942], [-3.771, -5.023, -8.936], [-1.258, -2.969, -7.941], [-3.777, -9.623, -7.936], [-1.25, -4.588, -7.937], [-3.778, -2.97, -7.936], [-3.771, -4.588, -7.934], [-3.775, -8.006, -7.938], [-6.293, -8.008, -7.935], [-6.294, -9.624, -7.937], [-5.029, -4.943, -7.127], [-2.51, -4.942, -7.127], [-5.038, -2.61, -7.128], [-2.517, -2.611, -7.13], [-2.518, -9.977, -7.126], [-2.517, -7.647, -7.128], [-5.036, -9.977, -7.128], [-5.034, -7.65, -7.13], [-5.036, -6.297, -6.318], [-2.522, -1.259, -6.317], [-2.515, -6.295, -6.315], [-5.037, -1.261, -6.317], [-5.034, -3.775, -6.141], [-2.518, -3.774, -6.139], [-2.521, -8.811, -6.14], [-5.038, -8.813, -6.14], [-6.292, -6.294, -5.387], [-1.262, -1.255, -5.387], [-3.776, -6.294, -5.391], [-3.781, -1.261, -5.384], [-1.258, -3.778, -5.291], [-3.777, -3.778, -5.291], [-6.298, -8.809, -5.29], [-3.78, -8.809, -5.29], [-1.259, -2.508, -4.451], [-6.293, -5.044, -4.448], [-6.295, -7.543, -4.448], [-3.778, -5.045, -4.45], [-3.776, -2.511, -4.447], [-3.776, -7.541, -4.449], [-3.775, -0.008, -4.45], [-1.26, -0.006, -4.449], [-5.036, -10.071, -3.561], [-5.036, -7.553, -3.561], [-5.036, -5.036, -3.561], [-2.518, -10.071, -3.561], [-2.518, -7.553, -3.561], [-2.518, -5.036, -3.561], [-2.518, -2.518, -3.561], [-5.036, -2.518, -3.561], [-5.036, -8.812, -2.67], [-5.036, -6.294, -2.67], [-5.036, -3.777, -2.67], [-2.518, -8.812, -2.67], [-2.518, -6.294, -2.67], [-2.518, -3.777, -2.67], [-2.518, -1.259, -2.67], [-5.036, -1.259, -2.67], [-1.259, -1.259, -1.78], [-3.777, -8.812, -1.78], [-3.777, -6.294, -1.78], [-3.777, -1.259, -1.78], [-6.294, -8.812, -1.78], [-6.294, -6.294, -1.78], [-1.259, -3.777, -1.78], [-3.777, -3.777, -1.78], [-3.777, -10.071, -0.89], [-3.777, -7.553, -0.89], [-3.777, -5.036, -0.89], [-3.777, 0.0, -0.89], [-6.294, -7.553, -0.89], [-6.294, -5.036, -0.89], [-1.259, -2.518, -0.89], [-3.777, -2.518, -0.89], [-5.036, -2.518, 0.0], [-2.518, -10.071, 0.0], [-2.518, -7.553, 0.0], [-2.518, -2.518, 0.0], [-5.036, -10.071, 0.0], [-5.036, -7.553, 0.0], [-5.036, -5.036, 0.0], [-2.518, -5.036, 0.0], [-5.036, -1.259, 0.89], [-2.518, -8.812, 0.89], [-2.518, -6.294, 0.89], [-2.518, -1.259, 0.89], [-5.036, -8.812, 0.89], [-5.036, -6.294, 0.89], [-5.036, -3.777, 0.89], [-2.518, -3.777, 0.89], [-3.777, -3.777, 1.78], [-3.777, -1.259, 1.78], [-6.294, -8.812, 1.78], [-1.259, -3.777, 1.78], [-1.259, -1.259, 1.78], [-3.777, -8.812, 1.78], [-3.777, -6.294, 1.78], [-6.294, -6.294, 1.78], [-3.777, -2.518, 2.67], [-6.294, -10.071, 2.67], [-6.294, -7.553, 2.67], [-1.259, -2.518, 2.67], [-3.777, -10.071, 2.67], [-3.777, -7.553, 2.67], [-3.777, -5.036, 2.67], [-1.259, -5.036, 2.67], [-2.518, -5.036, 3.561], [-2.518, -2.518, 3.561], [-5.036, -10.071, 3.561], [-5.036, -5.036, 3.561], [-5.036, -2.518, 3.561], [-2.518, -10.071, 3.561], [-2.518, -7.553, 3.561], [-5.036, -7.553, 3.561], [-5.037, -3.791, 4.447], [-2.52, -6.281, 4.449], [-5.034, -1.244, 4.448], [-2.517, -8.829, 4.449], [-5.036, -8.824, 4.45], [-5.037, -6.279, 4.451], [-2.517, -1.247, 4.45], [-2.518, -3.79, 4.451], [-3.779, -3.793, 5.339], [-1.257, -3.791, 5.337], [-3.776, -8.824, 5.338], [-6.295, -8.822, 5.338], [-1.257, -1.245, 5.338], [-3.777, -6.278, 5.34], [-3.778, -1.247, 5.341], [-6.297, -6.281, 5.339], [-3.78, -2.52, 6.177], [-1.258, -2.518, 6.176], [-3.775, -7.552, 6.175], [-6.294, -7.552, 6.177], [-3.78, -5.036, 6.284], [-1.26, -5.035, 6.279], [-6.292, -10.068, 6.277], [-1.26, -0.001, 6.278], [-5.034, -7.556, 7.025], [-2.518, -7.554, 7.026], [-2.52, -2.515, 7.023], [-5.036, -2.515, 7.028], [-2.518, -5.036, 7.206], [-5.038, -5.035, 7.21], [-2.518, 0.001, 7.201], [-2.519, -10.071, 7.205], [-5.036, -8.72, 8.018], [-2.519, -6.392, 8.019], [-5.038, -6.391, 8.018], [-2.517, -8.716, 8.018], [-2.52, -3.679, 8.016], [-2.518, -1.35, 8.016], [-5.037, -3.677, 8.021], [-5.037, -1.353, 8.021], [-3.776, -8.363, 8.83], [-6.296, -6.746, 8.83], [-6.295, -8.363, 8.83], [-3.777, -6.749, 8.829], [-3.777, -3.321, 8.828], [-1.262, -3.323, 8.829], [-3.778, -1.708, 8.827], [-1.26, -1.707, 8.83], [-3.768, -8.792, 9.836], [-3.78, -1.278, 9.834], [-6.301, -6.316, 9.836], [-6.299, -8.795, 9.835], [-3.777, -3.747, 9.835], [-1.257, -3.757, 9.833], [-3.778, -6.327, 9.838], [-1.244, -1.27, 9.833], [-5.029, -9.448, 12.832], [-5.03, -0.807, 12.832], [-2.511, -5.127, 12.837], [-2.512, -2.253, 12.844], [-5.029, -3.689, 12.847], [-2.511, -8.001, 12.854], [-5.029, -6.567, 12.855], [-3.361, -0.812, 15.229], [-3.361, -9.445, 15.231], [-0.841, -2.249, 15.231], [-5.874, -8.008, 15.236], [-3.358, -3.69, 15.234], [-3.357, -6.565, 15.238], [-5.877, -5.128, 15.237], [-1.692, -3.689, 17.619], [-4.209, -2.25, 17.616], [-1.692, -0.811, 17.616], [-1.692, -6.566, 17.623], [-4.209, -5.128, 17.622], [-6.727, -9.444, 17.617], [-4.209, -8.005, 17.621], [-5.876, -5.131, 20.009], [-3.356, -3.693, 20.006], [-0.837, -2.253, 20.002], [-5.876, -8.008, 20.008], [-3.358, -6.57, 20.011], [-3.355, -0.815, 20.002], [-3.356, -9.446, 20.005]]}, "structure_relaxed_in_r2scan": {"lattice_angstrom": [[-5.035, 0.0, 0.0], [-2.518, -10.071, 0.0], [-1.675, 2.197, 36.557]], "species": ["Ag", "Ag", "Ag", "Ag", "Ag", "Ag", "Ag", "Ag", "Ag", "Ag", "Ag", "Ag", "Ag", "Ag", "H", "H", "H", "H", "H", "H", "H", "H", "C", "C", "C", "C", "C", "C", "C", "C", "C", "C", "C", "C", "C", "C", "C", "C", "C", "C", "C", "C", "C", "C", "C", "C", "C", "C", "C", "C", "C", "C", "C", "C", "C", "C", "C", "C", "C", "C", "C", "C", "C", "C", "C", "C", "C", "C", "C", "C", "C", "C", "C", "C", "C", "C", "C", "C", "C", "C", "C", "C", "C", "C", "C", "C", "C", "C", "C", "C", "C", "C", "C", "C", "C", "C", "C", "C", "C", "C", "C", "C", "C", "C", "C", "C", "C", "C", "C", "C", "C", "C", "C", "C", "C", "C", "C", "C", "C", "C", "C", "C", "C", "C", "C", "C", "C", "C", "C", "C", "C", "C", "C", "C", "C", "C", "C", "C", "C", "C", "C", "C", "C", "C", "C", "C", "C", "C", "C", "C", "C", "C", "C", "C", "C", "C", "C", "C", "C", "C", "C", "C", "C", "C", "C", "C", "C", "C", "C", "C", "C", "C", "C", "C", "C", "C", "C", "C", "C", "C", "C", "C", "H", "H", "H", "H", "H", "H", "H", "H", "Ag", "Ag", "Ag", "Ag", "Ag", "Ag", "Ag", "Ag", "Ag", "Ag", "Ag", "Ag", "Ag", "Ag", "Ag", "Ag", "Ag", "Ag", "Ag", "Ag", "Ag", "Ag", "Ag", "Ag", "Ag", "Ag", "Ag", "Ag"], "cartesian_positions_angstrom": [[-3.368, -8.759, -14.262], [-3.369, -0.127, -14.263], [-0.851, -1.565, -14.264], [-3.367, -3.003, -14.265], [-3.369, -5.882, -14.264], [-5.887, -7.32, -14.262], [-5.884, -4.443, -14.265], [-5.044, -8.755, -11.903], [-2.526, -4.44, -11.907], [-5.044, -0.124, -11.899], [-2.527, -7.315, -11.898], [-5.044, -2.999, -11.904], [-2.526, -1.562, -11.9], [-5.044, -5.877, -11.899], [-1.26, -2.537, -8.954], [-3.776, -10.048, -8.95], [-6.295, -7.575, -8.951], [-3.777, -2.541, -8.953], [-6.294, -5.009, -8.952], [-3.775, -7.571, -8.954], [-6.295, -10.053, -8.954], [-3.775, -5.013, -8.957], [-1.259, -2.964, -7.945], [-3.777, -9.622, -7.941], [-1.258, -4.585, -7.942], [-3.777, -2.967, -7.944], [-3.775, -4.589, -7.947], [-3.776, -7.999, -7.946], [-6.294, -8.003, -7.942], [-6.295, -9.625, -7.946], [-5.033, -4.946, -7.134], [-2.518, -4.945, -7.134], [-5.036, -2.608, -7.135], [-2.518, -2.608, -7.134], [-2.517, -9.982, -7.134], [-2.518, -7.643, -7.134], [-5.037, -9.983, -7.134], [-5.034, -7.644, -7.134], [-5.034, -6.295, -6.325], [-2.518, -1.26, -6.322], [-2.517, -6.293, -6.325], [-5.037, -1.26, -6.323], [-5.036, -3.777, -6.144], [-2.517, -3.776, -6.143], [-2.518, -8.812, -6.144], [-5.035, -8.813, -6.144], [-6.294, -6.295, -5.396], [-1.259, -1.258, -5.394], [-3.776, -6.294, -5.396], [-3.778, -1.259, -5.395], [-1.259, -3.777, -5.292], [-3.777, -3.777, -5.294], [-6.294, -8.813, -5.293], [-3.776, -8.811, -5.293], [-1.259, -2.509, -4.451], [-6.294, -5.046, -4.451], [-6.294, -7.544, -4.452], [-3.776, -5.045, -4.451], [-3.777, -2.509, -4.452], [-3.776, -7.543, -4.451], [-3.777, -0.01, -4.451], [-1.259, -0.008, -4.451], [-5.036, -10.071, -3.561], [-5.036, -7.553, -3.561], [-5.036, -5.036, -3.561], [-2.518, -10.071, -3.561], [-2.518, -7.553, -3.561], [-2.518, -5.036, -3.561], [-2.518, -2.518, -3.561], [-5.036, -2.518, -3.561], [-5.036, -8.812, -2.67], [-5.036, -6.294, -2.67], [-5.036, -3.777, -2.67], [-2.518, -8.812, -2.67], [-2.518, -6.294, -2.67], [-2.518, -3.777, -2.67], [-2.518, -1.259, -2.67], [-5.036, -1.259, -2.67], [-1.259, -1.259, -1.78], [-3.777, -8.812, -1.78], [-3.777, -6.294, -1.78], [-3.777, -1.259, -1.78], [-6.294, -8.812, -1.78], [-6.294, -6.294, -1.78], [-1.259, -3.777, -1.78], [-3.777, -3.777, -1.78], [-3.777, -10.071, -0.89], [-3.777, -7.553, -0.89], [-3.777, -5.036, -0.89], [-3.777, 0.0, -0.89], [-6.294, -7.553, -0.89], [-6.294, -5.036, -0.89], [-1.259, -2.518, -0.89], [-3.777, -2.518, -0.89], [-5.036, -2.518, 0.0], [-2.518, -10.071, 0.0], [-2.518, -7.553, 0.0], [-2.518, -2.518, 0.0], [-5.036, -10.071, 0.0], [-5.036, -7.553, 0.0], [-5.036, -5.036, 0.0], [-2.518, -5.036, 0.0], [-5.036, -1.259, 0.89], [-2.518, -8.812, 0.89], [-2.518, -6.294, 0.89], [-2.518, -1.259, 0.89], [-5.036, -8.812, 0.89], [-5.036, -6.294, 0.89], [-5.036, -3.777, 0.89], [-2.518, -3.777, 0.89], [-3.777, -3.777, 1.78], [-3.777, -1.259, 1.78], [-6.294, -8.812, 1.78], [-1.259, -3.777, 1.78], [-1.259, -1.259, 1.78], [-3.777, -8.812, 1.78], [-3.777, -6.294, 1.78], [-6.294, -6.294, 1.78], [-3.777, -2.518, 2.67], [-6.294, -10.071, 2.67], [-6.294, -7.553, 2.67], [-1.259, -2.518, 2.67], [-3.777, -10.071, 2.67], [-3.777, -7.553, 2.67], [-3.777, -5.036, 2.67], [-1.259, -5.036, 2.67], [-2.518, -5.036, 3.561], [-2.518, -2.518, 3.561], [-5.036, -10.071, 3.561], [-5.036, -5.036, 3.561], [-5.036, -2.518, 3.561], [-2.518, -10.071, 3.561], [-2.518, -7.553, 3.561], [-5.036, -7.553, 3.561], [-5.035, -3.79, 4.452], [-2.518, -6.28, 4.452], [-5.035, -1.246, 4.452], [-2.518, -8.825, 4.452], [-5.035, -8.826, 4.452], [-5.035, -6.281, 4.452], [-2.518, -1.245, 4.452], [-2.518, -3.79, 4.451], [-3.776, -3.791, 5.342], [-1.259, -3.79, 5.341], [-3.776, -8.826, 5.343], [-6.294, -8.825, 5.342], [-1.259, -1.247, 5.342], [-3.777, -6.281, 5.342], [-3.777, -1.246, 5.342], [-6.294, -6.281, 5.342], [-3.776, -2.519, 6.18], [-1.259, -2.518, 6.181], [-3.777, -7.553, 6.18], [-6.294, -7.553, 6.18], [-3.777, -5.035, 6.29], [-1.259, -5.035, 6.288], [-6.295, -10.071, 6.287], [-1.258, -0.001, 6.289], [-5.035, -7.553, 7.032], [-2.518, -7.553, 7.032], [-2.518, -2.516, 7.032], [-5.035, -2.516, 7.032], [-2.517, -5.041, 7.216], [-5.036, -5.041, 7.218], [-2.518, 0.002, 7.216], [-2.517, -10.069, 7.216], [-5.035, -8.721, 8.025], [-2.518, -6.387, 8.028], [-5.035, -6.388, 8.028], [-2.518, -8.721, 8.026], [-2.518, -3.689, 8.019], [-2.517, -1.347, 8.024], [-5.036, -3.689, 8.019], [-5.036, -1.346, 8.024], [-3.777, -8.363, 8.835], [-6.294, -6.741, 8.839], [-6.294, -8.362, 8.834], [-3.777, -6.741, 8.841], [-3.776, -3.325, 8.826], [-1.259, -3.327, 8.827], [-3.776, -1.702, 8.834], [-1.259, -1.704, 8.834], [-3.778, -8.791, 9.844], [-3.776, -1.274, 9.842], [-6.294, -6.313, 9.848], [-6.293, -8.788, 9.844], [-3.777, -3.753, 9.834], [-1.259, -3.752, 9.837], [-3.777, -6.312, 9.848], [-1.261, -1.278, 9.843], [-5.039, -9.44, 12.816], [-5.04, -0.808, 12.815], [-2.521, -5.124, 12.818], [-2.521, -2.246, 12.816], [-5.039, -3.686, 12.817], [-2.521, -8.002, 12.82], [-5.038, -6.561, 12.818], [-3.367, -0.812, 15.181], [-3.366, -9.444, 15.182], [-0.848, -2.25, 15.181], [-5.883, -8.005, 15.183], [-3.366, -3.689, 15.182], [-3.365, -6.566, 15.184], [-5.884, -5.128, 15.184], [-1.677, -3.694, 17.552], [-4.195, -2.255, 17.551], [-1.677, -0.816, 17.55], [-1.677, -6.571, 17.553], [-4.195, -5.132, 17.553], [-6.713, -9.449, 17.551], [-4.195, -8.01, 17.553], [-5.863, -5.128, 19.934], [-3.345, -3.69, 19.933], [-0.827, -2.251, 19.931], [-5.863, -8.006, 19.934], [-3.346, -6.567, 19.934], [-3.344, -0.812, 19.931], [-3.345, -9.444, 19.932]]}}, {"contact_face": "(111)", "contact_strains_percent": [4.1, 0.1], "area_angstrom2": 76.1, "formula": "C240H24Ag60", "electron_barrier_eV": 4.81, "hole_barrier_eV": 0.49, "interface_energy_J_per_m2": 1.01, "k_mesh": [6, 2, 1], "largest_force_eV_per_angstrom": 0.284, "relaxation_settled": true, "thickest_mixed_layer_angstrom": 0.0, "contact_atoms": 60, "contact_atoms_over_3.6_angstrom_from_the_semiconductors": 60, "structure_from_the_learned_potential": {"lattice_angstrom": [[-5.035, 0.0, 0.0], [-5.035, -15.106, 0.0], [-1.36, 1.99, 36.117]], "species": ["Ag", "Ag", "Ag", "Ag", "Ag", "Ag", "Ag", "Ag", "Ag", "Ag", "H", "H", "H", "H", "H", "H", "C", "C", "C", "C", "C", "C", "C", "C", "C", "C", "C", "C", "C", "C", "C", "C", "C", "C", "C", "C", "C", "C", "C", "C", "C", "C", "C", "C", "C", "C", "C", "C", "C", "C", "C", "C", "C", "C", "C", "C", "C", "C", "C", "C", "C", "C", "C", "C", "C", "C", "C", "C", "C", "C", "C", "C", "C", "C", "C", "C", "C", "C", "C", "C", "C", "C", "C", "C", "C", "C", "C", "C", "C", "C", "C", "C", "C", "C", "C", "C", "C", "C", "C", "C", "C", "C", "C", "C", "C", "C", "C", "C", "C", "C", "C", "C", "C", "C", "C", "C", "C", "C", "C", "C", "C", "C", "C", "C", "C", "C", "C", "C", "C", "C", "C", "C", "C", "C", "C", "C", "H", "H", "H", "H", "H", "H", "Ag", "Ag", "Ag", "Ag", "Ag", "Ag", "Ag", "Ag", "Ag", "Ag", "Ag", "Ag", "Ag", "Ag", "Ag", "Ag", "Ag", "Ag", "Ag", "Ag", "Ag", "Ag", "Ag", "Ag", "Ag", "Ag", "Ag", "Ag", "Ag", "Ag", "H", "H", "H", "H", "H", "H", "C", "C", "C", "C", "C", "C", "C", "C", "C", "C", "C", "C", "C", "C", "C", "C", "C", "C", "C", "C", "C", "C", "C", "C", "C", "C", "C", "C", "C", "C", "C", "C", "C", "C", "C", "C", "C", "C", "C", "C", "C", "C", "C", "C", "C", "C", "C", "C", "C", "C", "C", "C", "C", "C", "C", "C", "C", "C", "C", "C", "C", "C", "C", "C", "C", "C", "C", "C", "C", "C", "C", "C", "C", "C", "C", "C", "C", "C", "C", "C", "C", "C", "C", "C", "C", "C", "C", "C", "C", "C", "C", "C", "C", "C", "C", "C", "C", "C", "C", "C", "C", "C", "C", "C", "C", "C", "C", "C", "C", "C", "C", "C", "C", "C", "C", "C", "C", "C", "C", "C", "H", "H", "H", "H", "H", "H", "Ag", "Ag", "Ag", "Ag", "Ag", "Ag", "Ag", "Ag", "Ag", "Ag", "Ag", "Ag", "Ag", "Ag", "Ag", "Ag", "Ag", "Ag", "Ag", "Ag"], "cartesian_positions_angstrom": [[-3.324, -0.979, -15.002], [-5.844, -5.523, -14.991], [-3.325, -7.034, -14.98], [-3.323, -4.02, -15.004], [-0.796, -2.5, -15.008], [-5.048, -7.033, -12.653], [-2.523, -2.499, -12.712], [-2.527, -5.517, -12.648], [-5.044, -0.986, -12.671], [-5.043, -4.013, -12.672], [-6.308, -6.29, -9.835], [-3.75, -6.291, -9.836], [-3.744, -3.77, -9.813], [-6.303, -3.772, -9.821], [-1.29, -1.256, -9.834], [-3.749, -1.255, -9.847], [-6.734, -6.293, -8.826], [-3.317, -6.292, -8.829], [-1.712, -1.254, -8.825], [-3.31, -3.776, -8.807], [-6.733, -3.775, -8.814], [-3.322, -1.253, -8.839], [-1.347, -2.512, -8.015], [-1.35, 0.008, -8.018], [-3.677, -2.51, -8.021], [-3.671, -5.038, -8.01], [-6.384, -5.037, -8.009], [-6.381, -7.558, -8.021], [-2.513, -2.51, -7.029], [-2.515, -0.006, -7.029], [-5.027, -5.041, -7.2], [-2.51, -5.028, -7.022], [-5.027, -2.52, -7.207], [0.003, 0.003, -7.207], [-2.522, -1.258, -6.17], [-5.03, -6.302, -6.278], [-2.513, -3.771, -6.177], [-2.512, -6.294, -6.182], [-5.03, -3.778, -6.281], [-5.04, -1.258, -6.28], [-1.24, -3.78, -5.34], [-3.797, -1.258, -5.335], [-1.248, -1.261, -5.335], [-6.28, -6.297, -5.338], [-3.786, -3.78, -5.339], [-3.78, -6.297, -5.339], [-6.284, -5.038, -4.45], [-1.249, -2.522, -4.447], [-6.281, -7.557, -4.45], [-3.786, -2.521, -4.448], [-3.788, -5.039, -4.45], [-3.79, -7.557, -4.45], [-5.036, -5.036, -3.561], [-5.036, -2.518, -3.561], [-2.518, -5.036, -3.561], [-2.518, -2.518, -3.561], [-2.518, 0.0, -3.561], [0.0, 0.0, -3.561], [-5.036, -3.777, -2.67], [-5.036, -1.259, -2.67], [-2.518, -3.777, -2.67], [-2.518, -1.259, -2.67], [-5.036, -6.294, -2.67], [-2.518, -6.294, -2.67], [-3.777, -6.294, -1.78], [-3.777, -3.777, -1.78], [-6.294, -6.294, -1.78], [-6.294, -3.777, -1.78], [-1.259, -1.259, -1.78], [-3.777, -1.259, -1.78], [-3.777, -5.036, -0.89], [-3.777, -2.518, -0.89], [-6.294, -5.036, -0.89], [-1.259, -2.518, -0.89], [-1.259, 0.0, -0.89], [-3.777, 0.0, -0.89], [-2.518, -7.553, 0.0], [-2.518, -5.036, 0.0], [-5.036, -7.553, 0.0], [-5.036, -5.036, 0.0], [-5.036, -2.518, 0.0], [-2.518, -2.518, 0.0], [-2.518, -6.294, 0.89], [-2.518, -3.777, 0.89], [-5.036, -6.294, 0.89], [-5.036, -3.777, 0.89], [-5.036, -1.259, 0.89], [-2.518, -1.259, 0.89], [-3.777, -1.259, 1.78], [-6.294, -6.294, 1.78], [-1.259, -1.259, 1.78], [-3.777, -6.294, 1.78], [-3.777, -3.777, 1.78], [-1.259, -3.777, 1.78], [-6.294, -7.553, 2.67], [-6.294, -5.036, 2.67], [-3.777, -7.553, 2.67], [-3.777, -5.036, 2.67], [-3.777, -2.518, 2.67], [-1.259, -2.518, 2.67], [-2.518, -2.518, 3.561], [-5.036, -7.553, 3.561], [-5.036, -2.518, 3.561], [-2.518, -7.553, 3.561], [-2.518, -5.036, 3.561], [-5.036, -5.036, 3.561], [-2.512, -1.258, 4.451], [-5.046, -1.258, 4.45], [-5.045, -3.779, 4.453], [-2.512, -3.779, 4.454], [-5.044, -6.294, 4.45], [-2.511, -6.294, 4.45], [-3.777, -6.288, 5.29], [-1.261, -1.26, 5.392], [-3.778, -3.768, 5.295], [-3.779, -1.255, 5.294], [-6.296, -3.776, 5.394], [-6.295, -6.291, 5.392], [-1.261, -0.001, 6.32], [-3.774, -5.03, 6.143], [-1.256, -2.517, 6.319], [-3.775, -2.506, 6.149], [-6.296, -7.547, 6.316], [-6.292, -5.036, 6.317], [-4.94, -2.511, 7.136], [-2.616, 0.005, 7.132], [-2.611, -2.517, 7.134], [-4.941, -5.034, 7.131], [0.095, 0.006, 7.129], [-2.608, -5.036, 7.131], [-4.587, -6.293, 7.942], [-2.97, -6.291, 7.945], [-2.974, -1.258, 7.936], [0.446, -1.252, 7.946], [-4.588, -3.774, 7.941], [-2.97, -3.777, 7.939], [-5.016, -6.293, 8.949], [-2.545, -6.29, 8.954], [-2.544, -1.262, 8.944], [-5.023, -3.771, 8.946], [-5.023, -1.255, 8.952], [-2.54, -3.776, 8.946], [-3.751, -6.546, 11.763], [-3.751, -3.522, 11.76], [-1.234, -2.013, 11.78], [-6.27, -5.034, 11.782], [-3.751, -0.496, 11.774], [-4.538, -5.032, 14.105], [-2.022, -0.501, 14.115], [-2.023, -3.522, 14.109], [-4.537, -2.014, 14.105], [-7.061, -6.541, 14.114], [-3.746, -0.51, 16.45], [-3.753, -6.545, 16.453], [-6.268, -5.038, 16.448], [-3.749, -3.529, 16.446], [-1.228, -2.019, 16.445], [-2.953, -2.022, 18.782], [-0.435, -0.509, 18.782], [-5.478, -6.549, 18.798], [-2.959, -5.041, 18.791], [-5.475, -3.535, 18.786], [-5.847, -8.541, -14.981], [-8.364, -13.069, -14.976], [-5.848, -14.582, -14.987], [-5.85, -11.561, -14.978], [-3.326, -10.05, -14.971], [-7.565, -14.588, -12.644], [-5.052, -10.051, -12.649], [-5.05, -13.071, -12.652], [-7.567, -8.538, -12.632], [-7.569, -11.564, -12.629], [-8.788, -13.853, -9.837], [-6.316, -13.852, -9.841], [-6.309, -11.341, -9.846], [-8.79, -11.338, -9.838], [-3.751, -8.816, -9.835], [-6.313, -8.819, -9.837], [-8.358, -13.85, -8.829], [-6.748, -13.848, -8.834], [-3.32, -8.816, -8.829], [-6.742, -11.34, -8.84], [-8.361, -11.338, -8.83], [-6.741, -8.818, -8.83], [-3.683, -10.076, -8.021], [-3.68, -7.555, -8.022], [-6.384, -10.08, -8.027], [-6.389, -12.594, -8.02], [-8.716, -12.594, -8.013], [-8.716, -15.106, -8.019], [-5.035, -10.074, -7.212], [-5.031, -7.556, -7.209], [-7.55, -12.59, -7.032], [-5.038, -12.585, -7.203], [-7.549, -10.068, -7.033], [-2.514, -7.557, -7.031], [-5.034, -8.815, -6.29], [-7.553, -13.846, -6.184], [-5.036, -11.325, -6.278], [-5.036, -13.845, -6.281], [-7.552, -11.33, -6.184], [-7.553, -8.813, -6.178], [-3.784, -11.329, -5.339], [-6.28, -8.813, -5.343], [-3.789, -8.814, -5.341], [-8.824, -13.846, -5.343], [-6.286, -11.33, -5.338], [-6.283, -13.847, -5.342], [-8.822, -12.588, -4.451], [-3.79, -10.07, -4.45], [-8.822, -15.102, -4.447], [-6.281, -10.068, -4.45], [-6.283, -12.59, -4.45], [-6.284, -15.105, -4.448], [-7.553, -12.589, -3.561], [-7.553, -10.071, -3.561], [-5.035, -12.589, -3.561], [-5.035, -10.071, -3.561], [-5.035, -7.553, -3.561], [-2.518, -7.553, -3.561], [-7.553, -11.33, -2.67], [-7.553, -8.812, -2.67], [-5.035, -11.33, -2.67], [-5.035, -8.812, -2.67], [-7.553, -13.848, -2.67], [-5.035, -13.848, -2.67], [-6.294, -13.848, -1.78], [-6.294, -11.33, -1.78], [-8.812, -13.848, -1.78], [-8.812, -11.33, -1.78], [-3.777, -8.812, -1.78], [-6.294, -8.812, -1.78], [-6.294, -12.589, -0.89], [-6.294, -10.071, -0.89], [-8.812, -12.589, -0.89], [-3.777, -10.071, -0.89], [-3.777, -7.553, -0.89], [-6.294, -7.553, -0.89], [-5.035, -15.106, 0.0], [-5.035, -12.589, 0.0], [-7.553, -15.106, 0.0], [-7.553, -12.589, 0.0], [-7.553, -10.071, 0.0], [-5.035, -10.071, 0.0], [-5.035, -13.848, 0.89], [-5.035, -11.33, 0.89], [-7.553, -13.848, 0.89], [-7.553, -11.33, 0.89], [-7.553, -8.812, 0.89], [-5.035, -8.812, 0.89], [-6.294, -8.812, 1.78], [-8.812, -13.848, 1.78], [-3.777, -8.812, 1.78], [-6.294, -13.848, 1.78], [-6.294, -11.33, 1.78], [-3.777, -11.33, 1.78], [-8.812, -15.106, 2.67], [-8.812, -12.589, 2.67], [-6.294, -15.106, 2.67], [-6.294, -12.589, 2.67], [-6.294, -10.071, 2.67], [-3.777, -10.071, 2.67], [-5.035, -10.071, 3.561], [-7.553, -15.106, 3.561], [-7.553, -10.071, 3.561], [-5.035, -15.106, 3.561], [-5.035, -12.589, 3.561], [-7.553, -12.589, 3.561], [-5.048, -8.809, 4.452], [-7.548, -8.81, 4.453], [-7.548, -11.331, 4.449], [-5.046, -11.331, 4.449], [-7.542, -13.848, 4.444], [-5.051, -13.848, 4.445], [-6.298, -13.846, 5.392], [-3.781, -8.808, 5.293], [-6.297, -11.324, 5.39], [-6.297, -8.808, 5.394], [-8.815, -11.323, 5.293], [-8.814, -13.848, 5.285], [-3.779, -7.546, 6.143], [-6.301, -12.583, 6.317], [-3.78, -10.069, 6.145], [-6.3, -10.066, 6.317], [-8.813, -15.101, 6.142], [-8.812, -12.589, 6.133], [-7.653, -10.067, 7.133], [-4.946, -7.55, 7.131], [-4.945, -10.062, 7.131], [-7.656, -12.587, 7.13], [-2.612, -7.545, 7.129], [-4.941, -12.586, 7.122], [-8.004, -13.845, 7.946], [-4.578, -13.841, 7.932], [-4.59, -8.808, 7.945], [-2.973, -8.805, 7.937], [-8.011, -11.325, 7.937], [-4.592, -11.323, 7.933], [-7.579, -13.843, 8.955], [-5.0, -13.839, 8.941], [-5.023, -8.809, 8.952], [-7.578, -11.319, 8.943], [-7.58, -8.809, 8.945], [-5.022, -11.314, 8.941], [-6.268, -14.096, 11.795], [-6.268, -11.069, 11.798], [-3.751, -9.566, 11.778], [-8.785, -12.582, 11.842], [-6.27, -8.052, 11.786], [-7.047, -12.582, 14.134], [-4.541, -8.048, 14.114], [-4.541, -11.061, 14.133], [-7.062, -9.559, 14.123], [-9.574, -14.104, 14.128], [-6.27, -8.053, 16.456], [-6.267, -14.101, 16.456], [-8.788, -12.586, 16.457], [-6.272, -11.071, 16.465], [-3.754, -9.56, 16.463], [-5.48, -9.564, 18.803], [-2.962, -8.056, 18.799], [-7.992, -14.1, 18.786], [-5.478, -12.585, 18.794], [-7.999, -11.077, 18.799]]}, "structure_relaxed_in_r2scan": {"lattice_angstrom": [[-5.035, 0.0, 0.0], [-5.035, -15.106, 0.0], [-1.432, 1.99, 35.851]], "species": ["Ag", "Ag", "Ag", "Ag", "Ag", "Ag", "Ag", "Ag", "Ag", "Ag", "H", "H", "H", "H", "H", "H", "C", "C", "C", "C", "C", "C", "C", "C", "C", "C", "C", "C", "C", "C", "C", "C", "C", "C", "C", "C", "C", "C", "C", "C", "C", "C", "C", "C", "C", "C", "C", "C", "C", "C", "C", "C", "C", "C", "C", "C", "C", "C", "C", "C", "C", "C", "C", "C", "C", "C", "C", "C", "C", "C", "C", "C", "C", "C", "C", "C", "C", "C", "C", "C", "C", "C", "C", "C", "C", "C", "C", "C", "C", "C", "C", "C", "C", "C", "C", "C", "C", "C", "C", "C", "C", "C", "C", "C", "C", "C", "C", "C", "C", "C", "C", "C", "C", "C", "C", "C", "C", "C", "C", "C", "C", "C", "C", "C", "C", "C", "C", "C", "C", "C", "C", "C", "C", "C", "C", "C", "H", "H", "H", "H", "H", "H", "Ag", "Ag", "Ag", "Ag", "Ag", "Ag", "Ag", "Ag", "Ag", "Ag", "Ag", "Ag", "Ag", "Ag", "Ag", "Ag", "Ag", "Ag", "Ag", "Ag", "Ag", "Ag", "Ag", "Ag", "Ag", "Ag", "Ag", "Ag", "Ag", "Ag", "H", "H", "H", "H", "H", "H", "C", "C", "C", "C", "C", "C", "C", "C", "C", "C", "C", "C", "C", "C", "C", "C", "C", "C", "C", "C", "C", "C", "C", "C", "C", "C", "C", "C", "C", "C", "C", "C", "C", "C", "C", "C", "C", "C", "C", "C", "C", "C", "C", "C", "C", "C", "C", "C", "C", "C", "C", "C", "C", "C", "C", "C", "C", "C", "C", "C", "C", "C", "C", "C", "C", "C", "C", "C", "C", "C", "C", "C", "C", "C", "C", "C", "C", "C", "C", "C", "C", "C", "C", "C", "C", "C", "C", "C", "C", "C", "C", "C", "C", "C", "C", "C", "C", "C", "C", "C", "C", "C", "C", "C", "C", "C", "C", "C", "C", "C", "C", "C", "C", "C", "C", "C", "C", "C", "C", "C", "H", "H", "H", "H", "H", "H", "Ag", "Ag", "Ag", "Ag", "Ag", "Ag", "Ag", "Ag", "Ag", "Ag", "Ag", "Ag", "Ag", "Ag", "Ag", "Ag", "Ag", "Ag", "Ag", "Ag"], "cartesian_positions_angstrom": [[-3.335, -0.988, -14.877], [-5.852, -5.519, -14.878], [-3.333, -7.031, -14.878], [-3.335, -4.01, -14.877], [-0.817, -2.499, -14.877], [-5.08, -7.022, -12.576], [-2.563, -2.49, -12.574], [-2.563, -5.513, -12.573], [-5.081, -0.98, -12.57], [-5.081, -4.001, -12.571], [-6.313, -6.296, -9.846], [-3.751, -6.296, -9.843], [-3.754, -3.774, -9.84], [-6.316, -3.778, -9.839], [-1.286, -1.26, -9.833], [-3.757, -1.259, -9.842], [-6.739, -6.294, -8.835], [-3.325, -6.293, -8.832], [-1.712, -1.261, -8.822], [-3.328, -3.777, -8.829], [-6.741, -3.778, -8.828], [-3.331, -1.26, -8.832], [-1.348, -2.52, -8.018], [-1.349, -0.002, -8.018], [-3.686, -2.518, -8.022], [-3.683, -5.036, -8.02], [-6.382, -5.038, -8.022], [-6.382, -7.552, -8.023], [-2.518, -2.516, -7.028], [-2.519, -0.003, -7.028], [-5.033, -5.037, -7.214], [-2.514, -5.035, -7.03], [-5.033, -2.521, -7.211], [0.001, 0.003, -7.21], [-2.519, -1.26, -6.174], [-5.034, -6.294, -6.285], [-2.516, -3.777, -6.179], [-2.517, -6.292, -6.178], [-5.034, -3.779, -6.285], [-5.037, -1.26, -6.285], [-1.244, -3.779, -5.341], [-3.792, -1.259, -5.337], [-1.246, -1.259, -5.338], [-6.28, -6.295, -5.34], [-3.788, -3.779, -5.342], [-3.789, -6.294, -5.34], [-6.282, -5.036, -4.45], [-1.244, -2.52, -4.451], [-6.28, -7.555, -4.451], [-3.791, -2.521, -4.452], [-3.789, -5.036, -4.449], [-3.791, -7.554, -4.451], [-5.036, -5.036, -3.561], [-5.036, -2.518, -3.561], [-2.518, -5.036, -3.561], [-2.518, -2.518, -3.561], [-2.518, 0.0, -3.561], [0.0, 0.0, -3.561], [-5.036, -3.777, -2.67], [-5.036, -1.259, -2.67], [-2.518, -3.777, -2.67], [-2.518, -1.259, -2.67], [-5.036, -6.294, -2.67], [-2.518, -6.294, -2.67], [-3.777, -6.294, -1.78], [-3.777, -3.777, -1.78], [-6.294, -6.294, -1.78], [-6.294, -3.777, -1.78], [-1.259, -1.259, -1.78], [-3.777, -1.259, -1.78], [-3.777, -5.036, -0.89], [-3.777, -2.518, -0.89], [-6.294, -5.036, -0.89], [-1.259, -2.518, -0.89], [-1.259, 0.0, -0.89], [-3.777, 0.0, -0.89], [-2.518, -7.553, 0.0], [-2.518, -5.036, 0.0], [-5.036, -7.553, 0.0], [-5.036, -5.036, 0.0], [-5.036, -2.518, 0.0], [-2.518, -2.518, 0.0], [-2.518, -6.294, 0.89], [-2.518, -3.777, 0.89], [-5.036, -6.294, 0.89], [-5.036, -3.777, 0.89], [-5.036, -1.259, 0.89], [-2.518, -1.259, 0.89], [-3.777, -1.259, 1.78], [-6.294, -6.294, 1.78], [-1.259, -1.259, 1.78], [-3.777, -6.294, 1.78], [-3.777, -3.777, 1.78], [-1.259, -3.777, 1.78], [-6.294, -7.553, 2.67], [-6.294, -5.036, 2.67], [-3.777, -7.553, 2.67], [-3.777, -5.036, 2.67], [-3.777, -2.518, 2.67], [-1.259, -2.518, 2.67], [-2.518, -2.518, 3.561], [-5.036, -7.553, 3.561], [-5.036, -2.518, 3.561], [-2.518, -7.553, 3.561], [-2.518, -5.036, 3.561], [-5.036, -5.036, 3.561], [-2.511, -1.259, 4.45], [-5.045, -1.259, 4.449], [-5.045, -3.777, 4.45], [-2.511, -3.777, 4.451], [-5.045, -6.294, 4.451], [-2.511, -6.294, 4.453], [-3.779, -6.293, 5.294], [-1.26, -1.261, 5.39], [-3.779, -3.777, 5.292], [-3.779, -1.26, 5.29], [-6.296, -3.777, 5.391], [-6.294, -6.294, 5.394], [-1.262, -0.004, 6.321], [-3.776, -5.034, 6.143], [-1.262, -2.518, 6.319], [-3.776, -2.518, 6.14], [-6.298, -7.555, 6.32], [-6.298, -5.034, 6.321], [-4.947, -2.518, 7.129], [-2.609, -0.003, 7.136], [-2.609, -2.521, 7.133], [-4.948, -5.033, 7.132], [0.09, -0.004, 7.128], [-2.609, -5.035, 7.137], [-4.585, -6.292, 7.937], [-2.962, -6.292, 7.949], [-2.966, -1.263, 7.943], [0.448, -1.261, 7.939], [-4.587, -3.774, 7.94], [-2.964, -3.777, 7.947], [-5.01, -6.291, 8.947], [-2.534, -6.292, 8.959], [-2.539, -1.262, 8.953], [-5.013, -3.776, 8.95], [-5.013, -1.262, 8.95], [-2.538, -3.779, 8.957], [-3.74, -6.538, 11.722], [-3.74, -3.518, 11.722], [-1.222, -2.006, 11.726], [-6.258, -5.028, 11.725], [-3.74, -0.496, 11.724], [-4.508, -5.036, 14.036], [-1.991, -0.504, 14.037], [-1.991, -3.526, 14.036], [-4.508, -2.016, 14.036], [-7.026, -6.547, 14.037], [-3.765, -0.508, 16.35], [-3.765, -6.55, 16.35], [-6.282, -5.039, 16.349], [-3.765, -3.528, 16.35], [-1.247, -2.018, 16.349], [-2.993, -2.016, 18.666], [-0.476, -0.506, 18.667], [-5.511, -6.548, 18.666], [-2.993, -5.038, 18.665], [-5.511, -3.527, 18.666], [-5.853, -8.542, -14.879], [-8.369, -13.073, -14.878], [-5.852, -14.585, -14.877], [-5.853, -11.563, -14.878], [-3.334, -10.052, -14.878], [-7.598, -14.574, -12.573], [-5.08, -10.043, -12.574], [-5.079, -13.064, -12.575], [-7.598, -8.533, -12.572], [-7.598, -11.553, -12.572], [-8.793, -13.851, -9.841], [-6.321, -13.848, -9.832], [-6.314, -11.326, -9.84], [-8.788, -11.329, -9.838], [-3.751, -8.81, -9.834], [-6.311, -8.81, -9.839], [-8.366, -13.849, -8.831], [-6.746, -13.848, -8.822], [-3.323, -8.81, -8.825], [-6.74, -11.328, -8.83], [-8.362, -11.33, -8.827], [-6.739, -8.811, -8.83], [-3.686, -10.07, -8.02], [-3.685, -7.55, -8.021], [-6.382, -10.069, -8.02], [-6.385, -12.586, -8.019], [-8.721, -12.59, -8.022], [-8.722, -15.108, -8.022], [-5.034, -10.072, -7.211], [-5.034, -7.552, -7.212], [-7.554, -12.588, -7.029], [-5.035, -12.588, -7.213], [-7.551, -10.071, -7.028], [-2.515, -7.552, -7.03], [-5.034, -8.811, -6.286], [-7.554, -13.847, -6.181], [-5.036, -11.33, -6.284], [-5.036, -13.845, -6.284], [-7.554, -11.33, -6.177], [-7.553, -8.811, -6.181], [-3.791, -11.33, -5.34], [-6.282, -8.812, -5.343], [-3.787, -8.812, -5.342], [-8.825, -13.846, -5.341], [-6.282, -11.33, -5.339], [-6.283, -13.845, -5.341], [-8.824, -12.588, -4.45], [-3.791, -10.07, -4.451], [-8.826, -15.104, -4.451], [-6.28, -10.07, -4.451], [-6.282, -12.588, -4.45], [-6.28, -15.104, -4.451], [-7.553, -12.589, -3.561], [-7.553, -10.071, -3.561], [-5.035, -12.589, -3.561], [-5.035, -10.071, -3.561], [-5.035, -7.553, -3.561], [-2.518, -7.553, -3.561], [-7.553, -11.33, -2.67], [-7.553, -8.812, -2.67], [-5.035, -11.33, -2.67], [-5.035, -8.812, -2.67], [-7.553, -13.848, -2.67], [-5.035, -13.848, -2.67], [-6.294, -13.848, -1.78], [-6.294, -11.33, -1.78], [-8.812, -13.848, -1.78], [-8.812, -11.33, -1.78], [-3.777, -8.812, -1.78], [-6.294, -8.812, -1.78], [-6.294, -12.589, -0.89], [-6.294, -10.071, -0.89], [-8.812, -12.589, -0.89], [-3.777, -10.071, -0.89], [-3.777, -7.553, -0.89], [-6.294, -7.553, -0.89], [-5.035, -15.106, 0.0], [-5.035, -12.589, 0.0], [-7.553, -15.106, 0.0], [-7.553, -12.589, 0.0], [-7.553, -10.071, 0.0], [-5.035, -10.071, 0.0], [-5.035, -13.848, 0.89], [-5.035, -11.33, 0.89], [-7.553, -13.848, 0.89], [-7.553, -11.33, 0.89], [-7.553, -8.812, 0.89], [-5.035, -8.812, 0.89], [-6.294, -8.812, 1.78], [-8.812, -13.848, 1.78], [-3.777, -8.812, 1.78], [-6.294, -13.848, 1.78], [-6.294, -11.33, 1.78], [-3.777, -11.33, 1.78], [-8.812, -15.106, 2.67], [-8.812, -12.589, 2.67], [-6.294, -15.106, 2.67], [-6.294, -12.589, 2.67], [-6.294, -10.071, 2.67], [-3.777, -10.071, 2.67], [-5.035, -10.071, 3.561], [-7.553, -15.106, 3.561], [-7.553, -10.071, 3.561], [-5.035, -15.106, 3.561], [-5.035, -12.589, 3.561], [-7.553, -12.589, 3.561], [-5.046, -8.812, 4.45], [-7.546, -8.812, 4.45], [-7.545, -11.33, 4.45], [-5.044, -11.33, 4.45], [-7.545, -13.848, 4.45], [-5.046, -13.848, 4.452], [-6.297, -13.848, 5.396], [-3.778, -8.81, 5.289], [-6.294, -11.33, 5.392], [-6.296, -8.812, 5.391], [-8.812, -11.328, 5.291], [-8.813, -13.848, 5.294], [-3.775, -7.553, 6.14], [-6.297, -12.588, 6.323], [-3.775, -10.069, 6.139], [-6.298, -10.07, 6.319], [-8.81, -15.109, 6.141], [-8.809, -12.587, 6.141], [-7.645, -10.068, 7.133], [-4.947, -7.55, 7.128], [-4.946, -10.069, 7.126], [-7.644, -12.59, 7.136], [-2.609, -7.55, 7.136], [-4.944, -12.59, 7.129], [-7.998, -13.85, 7.946], [-4.584, -13.85, 7.933], [-4.586, -8.81, 7.934], [-2.963, -8.81, 7.944], [-7.996, -11.328, 7.943], [-4.583, -11.328, 7.931], [-7.569, -13.849, 8.955], [-5.009, -13.85, 8.944], [-5.01, -8.808, 8.945], [-7.569, -11.33, 8.952], [-7.572, -8.808, 8.954], [-5.007, -11.328, 8.942], [-6.258, -14.091, 11.725], [-6.258, -11.07, 11.726], [-3.74, -9.559, 11.724], [-8.775, -12.581, 11.733], [-6.258, -8.049, 11.726], [-7.025, -12.59, 14.039], [-4.508, -8.057, 14.036], [-4.508, -11.078, 14.038], [-7.026, -9.569, 14.037], [-9.544, -14.102, 14.038], [-6.282, -8.06, 16.349], [-6.283, -14.104, 16.35], [-8.801, -12.593, 16.35], [-6.283, -11.082, 16.35], [-3.765, -9.571, 16.35], [-5.511, -9.57, 18.666], [-2.993, -8.059, 18.666], [-8.029, -14.102, 18.667], [-5.511, -12.591, 18.667], [-8.029, -11.081, 18.666]]}}, {"contact_face": "(110)", "contact_strains_percent": [6.2, 0.1], "area_angstrom2": 38.0, "formula": "C132H12Ag27", "electron_barrier_eV": 4.66, "hole_barrier_eV": 0.64, "interface_energy_J_per_m2": 1.12, "k_mesh": [6, 4, 1], "largest_force_eV_per_angstrom": 0.231, "relaxation_settled": true, "thickest_mixed_layer_angstrom": 0.0, "contact_atoms": 27, "contact_atoms_over_3.6_angstrom_from_the_semiconductors": 23, "structure_from_the_learned_potential": {"lattice_angstrom": [[5.035, 0.0, 0.0], [0.0, 7.553, 0.0], [1.303, 1.232, 36.453]], "species": ["Ag", "Ag", "Ag", "Ag", "Ag", "Ag", "Ag", "Ag", "Ag", "H", "H", "H", "H", "H", "H", "C", "C", "C", "C", "C", "C", "C", "C", "C", "C", "C", "C", "C", "C", "C", "C", "C", "C", "C", "C", "C", "C", "C", "C", "C", "C", "C", "C", "C", "C", "C", "C", "C", "C", "C", "C", "C", "C", "C", "C", "C", "C", "C", "C", "C", "C", "C", "C", "C", "C", "C", "C", "C", "C", "C", "C", "C", "C", "C", "C", "C", "C", "C", "C", "C", "C", "C", "C", "C", "C", "C", "C", "C", "C", "C", "C", "C", "C", "C", "C", "C", "C", "C", "C", "C", "C", "C", "C", "C", "C", "C", "C", "C", "C", "C", "C", "C", "C", "C", "C", "C", "C", "C", "C", "C", "C", "C", "C", "C", "C", "C", "C", "C", "C", "C", "C", "C", "C", "C", "C", "C", "C", "C", "C", "C", "C", "C", "C", "C", "C", "C", "C", "H", "H", "H", "H", "H", "H", "Ag", "Ag", "Ag", "Ag", "Ag", "Ag", "Ag", "Ag", "Ag", "Ag", "Ag", "Ag", "Ag", "Ag", "Ag", "Ag", "Ag", "Ag"], "cartesian_positions_angstrom": [[0.739, 3.793, -14.954], [4.094, 6.311, -14.953], [2.416, 1.276, -14.946], [1.572, 6.311, -13.435], [3.263, 3.792, -13.434], [4.935, 1.275, -13.431], [0.75, 3.793, -12.186], [4.085, 6.315, -12.186], [2.419, 1.277, -12.169], [3.802, 1.259, -9.834], [1.239, 6.296, -9.835], [3.795, 3.783, -9.828], [1.24, 1.265, -9.832], [1.249, 3.783, -9.828], [3.788, 6.304, -9.836], [4.231, 1.26, -8.824], [0.808, 6.298, -8.828], [4.229, 3.78, -8.822], [0.81, 1.264, -8.822], [4.231, 6.301, -8.826], [0.807, 3.788, -8.818], [3.874, 2.519, -8.016], [3.874, 5.044, -8.018], [1.164, 2.527, -8.02], [1.171, 5.045, -8.016], [3.868, 0.002, -8.018], [1.163, 0.003, -8.018], [2.522, 5.036, -7.204], [2.518, 2.522, -7.208], [2.516, 0.001, -7.204], [5.037, 2.523, -7.026], [0.004, 5.042, -7.025], [-0.001, 0.004, -7.029], [2.514, 3.779, -6.277], [2.516, 1.264, -6.278], [2.516, 6.294, -6.276], [0.0, 6.302, -6.175], [5.036, 3.781, -6.175], [5.034, 1.262, -6.179], [1.271, 3.778, -5.336], [1.268, 1.261, -5.337], [1.27, 6.293, -5.338], [3.762, 3.778, -5.342], [3.764, 6.295, -5.339], [3.763, 1.262, -5.337], [3.76, 5.035, -4.452], [1.274, -0.0, -4.451], [1.275, 5.036, -4.449], [1.273, 2.52, -4.449], [3.763, 2.523, -4.45], [3.762, 0.001, -4.451], [2.518, 0.0, -3.561], [2.518, 2.518, -3.561], [2.518, 5.036, -3.561], [0.0, 0.0, -3.561], [0.0, 2.518, -3.561], [0.0, 5.036, -3.561], [2.518, 1.259, -2.67], [2.518, 3.777, -2.67], [2.518, 6.294, -2.67], [0.0, 1.259, -2.67], [0.0, 3.777, -2.67], [5.036, 6.294, -2.67], [3.777, 6.294, -1.78], [3.777, 1.259, -1.78], [3.777, 3.777, -1.78], [1.259, 6.294, -1.78], [1.259, 1.259, -1.78], [1.259, 3.777, -1.78], [3.777, 7.553, -0.89], [3.777, 2.518, -0.89], [3.777, 5.036, -0.89], [1.259, 7.553, -0.89], [1.259, 2.518, -0.89], [1.259, 5.036, -0.89], [0.0, 5.036, 0.0], [0.0, 0.0, 0.0], [0.0, 2.518, 0.0], [2.518, 5.036, 0.0], [2.518, 0.0, 0.0], [2.518, 2.518, 0.0], [0.0, 6.294, 0.89], [0.0, 1.259, 0.89], [0.0, 3.777, 0.89], [2.518, 6.294, 0.89], [2.518, 1.259, 0.89], [2.518, 3.777, 0.89], [1.259, 3.777, 1.78], [1.259, 6.294, 1.78], [1.259, 1.259, 1.78], [3.777, 3.777, 1.78], [3.777, 6.294, 1.78], [3.777, 1.259, 1.78], [1.259, 5.036, 2.67], [1.259, 7.553, 2.67], [1.259, 2.518, 2.67], [3.777, 5.036, 2.67], [3.777, 7.553, 2.67], [3.777, 2.518, 2.67], [2.518, 2.518, 3.561], [2.518, 5.036, 3.561], [2.518, 0.0, 3.561], [5.036, 2.518, 3.561], [5.036, 5.036, 3.561], [5.036, 0.0, 3.561], [2.517, 6.294, 4.442], [2.518, 3.776, 4.442], [2.517, 1.26, 4.441], [-0.002, 3.777, 4.453], [-0.001, 6.294, 4.455], [5.035, 1.259, 4.452], [3.762, 3.775, 5.337], [1.274, 6.297, 5.337], [1.272, 3.777, 5.334], [3.76, 6.299, 5.338], [3.761, 1.262, 5.334], [1.273, 1.264, 5.334], [3.761, 0.004, 6.223], [1.271, 7.558, 6.221], [1.275, 2.52, 6.225], [3.763, 2.518, 6.226], [3.759, 5.037, 6.222], [1.271, 5.036, 6.223], [5.034, -0.001, 7.06], [-0.003, 5.035, 7.059], [5.036, 2.517, 7.062], [2.516, 7.548, 7.16], [2.518, 2.511, 7.169], [2.515, 5.036, 7.164], [-0.002, 6.293, 7.907], [5.036, 3.778, 7.908], [-0.002, 1.258, 7.91], [2.515, 1.249, 8.092], [2.523, 3.777, 8.086], [2.514, 6.294, 8.091], [3.872, 3.772, 8.9], [1.168, 3.768, 8.895], [1.161, 6.297, 8.899], [3.87, 6.291, 8.896], [1.16, 1.261, 8.898], [3.868, 1.254, 8.898], [0.806, 5.032, 9.691], [4.229, 2.511, 9.702], [4.222, -0.004, 9.706], [4.231, 5.033, 9.7], [0.799, 7.556, 9.699], [0.807, 2.515, 9.713], [3.791, -0.003, 10.714], [1.241, 5.034, 10.703], [1.229, 2.516, 10.723], [3.809, 5.035, 10.711], [3.79, 2.51, 10.715], [1.236, -0.003, 10.708], [2.036, 5.025, 13.059], [3.701, 2.512, 13.076], [0.363, -0.009, 13.074], [4.552, 5.027, 14.32], [2.88, 7.542, 14.32], [1.19, 2.51, 14.33], [2.036, 5.026, 15.836], [0.359, 7.544, 15.841], [3.714, 2.51, 15.845], [2.876, 7.545, 17.235], [4.554, 5.027, 17.234], [1.197, 2.51, 17.24], [0.359, 7.546, 18.67], [2.038, 5.029, 18.668], [3.716, 2.51, 18.675], [2.878, 7.545, 20.104], [4.557, 5.026, 20.104], [1.2, 2.509, 20.108]]}, "structure_relaxed_in_r2scan": {"lattice_angstrom": [[5.035, 0.0, 0.0], [0.0, 7.553, 0.0], [1.3, 1.234, 36.529]], "species": ["Ag", "Ag", "Ag", "Ag", "Ag", "Ag", "Ag", "Ag", "Ag", "H", "H", "H", "H", "H", "H", "C", "C", "C", "C", "C", "C", "C", "C", "C", "C", "C", "C", "C", "C", "C", "C", "C", "C", "C", "C", "C", "C", "C", "C", "C", "C", "C", "C", "C", "C", "C", "C", "C", "C", "C", "C", "C", "C", "C", "C", "C", "C", "C", "C", "C", "C", "C", "C", "C", "C", "C", "C", "C", "C", "C", "C", "C", "C", "C", "C", "C", "C", "C", "C", "C", "C", "C", "C", "C", "C", "C", "C", "C", "C", "C", "C", "C", "C", "C", "C", "C", "C", "C", "C", "C", "C", "C", "C", "C", "C", "C", "C", "C", "C", "C", "C", "C", "C", "C", "C", "C", "C", "C", "C", "C", "C", "C", "C", "C", "C", "C", "C", "C", "C", "C", "C", "C", "C", "C", "C", "C", "C", "C", "C", "C", "C", "C", "C", "C", "C", "C", "C", "H", "H", "H", "H", "H", "H", "Ag", "Ag", "Ag", "Ag", "Ag", "Ag", "Ag", "Ag", "Ag", "Ag", "Ag", "Ag", "Ag", "Ag", "Ag", "Ag", "Ag", "Ag"], "cartesian_positions_angstrom": [[0.739, 3.794, -15.016], [4.093, 6.311, -15.015], [2.415, 1.276, -15.013], [1.57, 6.312, -13.516], [3.261, 3.792, -13.514], [4.934, 1.276, -13.515], [0.747, 3.793, -12.262], [4.083, 6.311, -12.261], [2.417, 1.277, -12.254], [3.802, 1.255, -9.848], [1.232, 6.292, -9.846], [3.8, 3.775, -9.842], [1.23, 1.258, -9.846], [1.242, 3.776, -9.843], [3.792, 6.295, -9.846], [4.224, 1.257, -8.834], [0.81, 6.292, -8.835], [4.223, 3.775, -8.832], [0.808, 1.258, -8.831], [4.224, 6.296, -8.832], [0.81, 3.774, -8.83], [3.864, 2.515, -8.024], [3.866, 5.036, -8.026], [1.169, 2.515, -8.022], [1.17, 5.034, -8.023], [3.862, 0.0, -8.023], [1.17, -0.002, -8.026], [2.519, 5.036, -7.218], [2.517, 2.518, -7.217], [2.515, 0.0, -7.216], [5.033, 2.517, -7.03], [-0.001, 5.037, -7.032], [0.0, 0.001, -7.034], [2.519, 3.776, -6.291], [2.519, 1.259, -6.29], [2.52, 6.295, -6.29], [0.002, 6.296, -6.18], [5.037, 3.778, -6.18], [5.037, 1.258, -6.179], [1.274, 3.775, -5.343], [1.274, 1.258, -5.343], [1.275, 6.293, -5.342], [3.764, 3.775, -5.342], [3.764, 6.293, -5.341], [3.764, 1.258, -5.343], [3.764, 5.034, -4.452], [1.272, -0.0, -4.452], [1.272, 5.033, -4.452], [1.273, 2.517, -4.453], [3.762, 2.516, -4.453], [3.763, -0.0, -4.453], [2.518, 0.0, -3.561], [2.518, 2.518, -3.561], [2.518, 5.036, -3.561], [0.0, 0.0, -3.561], [0.0, 2.518, -3.561], [0.0, 5.036, -3.561], [2.518, 1.259, -2.67], [2.518, 3.777, -2.67], [2.518, 6.294, -2.67], [0.0, 1.259, -2.67], [0.0, 3.777, -2.67], [5.036, 6.294, -2.67], [3.777, 6.294, -1.78], [3.777, 1.259, -1.78], [3.777, 3.777, -1.78], [1.259, 6.294, -1.78], [1.259, 1.259, -1.78], [1.259, 3.777, -1.78], [3.777, 7.553, -0.89], [3.777, 2.518, -0.89], [3.777, 5.036, -0.89], [1.259, 7.553, -0.89], [1.259, 2.518, -0.89], [1.259, 5.036, -0.89], [0.0, 5.036, 0.0], [0.0, 0.0, 0.0], [0.0, 2.518, 0.0], [2.518, 5.036, 0.0], [2.518, 0.0, 0.0], [2.518, 2.518, 0.0], [0.0, 6.294, 0.89], [0.0, 1.259, 0.89], [0.0, 3.777, 0.89], [2.518, 6.294, 0.89], [2.518, 1.259, 0.89], [2.518, 3.777, 0.89], [1.259, 3.777, 1.78], [1.259, 6.294, 1.78], [1.259, 1.259, 1.78], [3.777, 3.777, 1.78], [3.777, 6.294, 1.78], [3.777, 1.259, 1.78], [1.259, 5.036, 2.67], [1.259, 7.553, 2.67], [1.259, 2.518, 2.67], [3.777, 5.036, 2.67], [3.777, 7.553, 2.67], [3.777, 2.518, 2.67], [2.518, 2.518, 3.561], [2.518, 5.036, 3.561], [2.518, 0.0, 3.561], [5.036, 2.518, 3.561], [5.036, 5.036, 3.561], [5.036, 0.0, 3.561], [2.518, 6.294, 4.448], [2.518, 3.777, 4.448], [2.52, 1.259, 4.449], [-0.0, 3.776, 4.457], [-0.001, 6.295, 4.457], [5.037, 1.259, 4.459], [3.762, 3.775, 5.345], [1.273, 6.294, 5.344], [1.273, 3.775, 5.344], [3.761, 6.292, 5.345], [3.764, 1.261, 5.347], [1.276, 1.259, 5.346], [3.765, -0.001, 6.233], [1.273, 7.552, 6.235], [1.272, 2.519, 6.236], [3.761, 2.519, 6.238], [3.762, 5.034, 6.234], [1.273, 5.034, 6.232], [5.036, -0.004, 7.074], [0.0, 5.034, 7.07], [5.036, 2.517, 7.074], [2.519, 7.548, 7.18], [2.516, 2.515, 7.185], [2.517, 5.036, 7.18], [-0.0, 6.29, 7.926], [5.038, 3.776, 7.924], [0.002, 1.256, 7.922], [2.519, 1.253, 8.108], [2.518, 3.778, 8.108], [2.517, 6.292, 8.112], [3.866, 3.774, 8.916], [1.172, 3.77, 8.916], [1.17, 6.292, 8.919], [3.865, 6.295, 8.918], [1.172, 1.26, 8.916], [3.866, 1.258, 8.914], [0.81, 5.03, 9.721], [4.227, 2.515, 9.722], [4.222, 0.001, 9.729], [4.225, 5.034, 9.726], [0.81, 7.554, 9.724], [0.812, 2.516, 9.732], [3.795, 0.001, 10.739], [1.234, 5.03, 10.737], [1.234, 2.516, 10.742], [3.802, 5.032, 10.738], [3.797, 2.517, 10.737], [1.244, 0.001, 10.734], [2.033, 5.022, 13.139], [3.703, 2.512, 13.145], [0.363, -0.005, 13.146], [4.55, 5.029, 14.399], [2.878, 7.544, 14.396], [1.19, 2.51, 14.4], [2.034, 5.029, 15.897], [0.357, 7.546, 15.898], [3.713, 2.51, 15.9], [2.874, 7.546, 17.276], [4.552, 5.028, 17.276], [1.196, 2.51, 17.278], [0.357, 7.546, 18.705], [2.035, 5.028, 18.704], [3.714, 2.51, 18.707], [2.876, 7.546, 20.134], [4.555, 5.027, 20.134], [1.196, 2.51, 20.136]]}}], "notes_on_the_results": {"notes": ["at hole barriers under 0.59 eV the Fermi level is inside r²SCAN's own valence band, whose holes may hold the barrier up"]}, "run_times": ["structure search with the learned potential PET-MAD, 3 runs (162 to 218 atoms): 1,453 to 1,931 s each on 16 vCPUs (AMD EPYC).", "r²SCAN relaxation in our DFT code, 3 runs (162 to 218 atoms): 173 to 969 s each on 16 vCPUs (AMD EPYC, Intel Xeon).", "r²SCAN single point in our DFT code, 2 runs (171 to 218 atoms): 358 to 1,210 s each on 16 vCPUs (AMD EPYC).", "relaxation with the learned potential PET-MAD (324 atoms): 68 s on 16 vCPUs (Intel Xeon).", "r²SCAN relaxation in our DFT code (324 atoms): 3,156 s on 16 vCPUs (Intel Xeon).", "r²SCAN single point in our DFT code (324 atoms): 1,219 s on 16 vCPUs (Intel Xeon)."]}